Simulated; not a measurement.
{"formula": "Zn2FeWO6", "space_group": "P1", "property": "refractive index and optical absorption", "method": {"name": "r²SCAN+U by independent particles, moved to HSE06's gap, without excitons, local fields, phonons or spin–orbit coupling", "program": "dft", "known_error": "We have no test on magnets, and in our tests on 54 other crystals with direct gaps over 1.2 eV, it missed the refractive index measured below the gap by 3% on average."}, "notes": ["Those differ slightly, which adds to the error of any difference between the runs, and can by itself fail a check.", "In a magnet one shift for all transitions is crude, and those within an ion's own shell, which colour many such crystals, are missing. If p, d or f levels of W form a band edge, spin–orbit coupling mixes them, which can brighten a weak or forbidden transition, though not one that parity forbids, and can shrink the spread between polarisations.", "Spin–orbit coupling, which is left out, narrows the band gap by an estimated 0.07 eV, and may move the onsets by as much.", "The onsets share the error of HSE06's gap. In our tests on 44 magnetic insulators of 3d metals, HSE06 missed the measured gap, mostly an edge of absorption, by 0.7 eV on average, and was usually too wide.", "The remaining notes are on the crystal's structure and ground state.", "In our tests on oxides, the gap in r²SCAN with a U missed measured ones by 0.5 eV on average, and was about as often too wide as too narrow.", "r²SCAN+U can choose the wrong magnetic order, or give one to a crystal that really has none."], "caution": "Some of these results are doubtful; see the notes after them.", "structure": {"cell": {"a": 5.173, "b": 5.198, "c": 5.505, "alpha": 91.32, "beta": 117.14, "gamma": 119.27}, "sites": [["Zn", "1a", 0, 0, 0], ["Zn", "1a", 0.0673, 0.534, 0.6097], ["Fe", "1a", 0.485, 0.2409, 0.736], ["W", "1a", 0.4946, 0.748, 0.2449], ["O", "1a", 0.0117, 0.6405, 0.9567], ["O", "1a", 0.3155, 0.3617, 0.9542], ["O", "1a", 0.3262, 0.4987, 0.4425], ["O", "1a", 0.5921, 0.9462, 0.965], ["O", "1a", 0.6052, 0.113, 0.4529], ["O", "1a", 0.9393, 0.8259, 0.4436]], "relaxed_in": "r²SCAN+U (U = 2.5 eV on Fe and 3 eV on W)", "starting_structure": "a calculated one from the Alexandria database"}, "values": {"refractive_index_at_long_wavelengths": 2.29, "electronic_permittivity": 5.24, "refractive_index_at_589_nm": 2.49, "refractive_index_at_589_nm_by_polarisation": {"at 49° from b": 2.37, "at 21° from a": 2.52, "at 43° from c": 2.59}, "birefringence_at_long_wavelengths": 0.091, "birefringence_at_589_nm": 0.217, "abbe_number": null, "onset_of_direct_absorption_at_1_per_μm_eV": 2.2, "onset_above_band_gap_eV": 0.14, "onset_of_direct_absorption_at_10_per_μm_eV": 3.47, "direct_absorption_at_589_nm_per_μm": 0.43, "efficiency_of_an_ideal_solar_cell_0.5_μm_thick_by_direct_absorption_percent": 17.1}, "ground_state": {"method": "r²SCAN+U", "program": "dft", "energy_above_hull_meV_per_atom": 64, "magnetic_order": "antiferromagnetic"}, "notes_on_the_results": {"notes": ["Every transition is moved up by 0.40 eV, which makes the least direct gap 2.07 eV, as in HSE06. That is also its band gap, to within 0.02 eV.", "The transition across r²SCAN+U's least direct gap is weak: its Kane energy 2|p|²/m is 0.02 eV, as a mean over polarisations. No transition at that point up to 3.0 eV higher has a mean Kane energy of 1 eV.", "Some polarisation reaches 1 per μm at 2.09 eV, and at 3.36 eV all of them do, a spread of 1.27 eV. The first polarisation lies at 24° from a and the last nearly perpendicular to the ab plane, 74° apart. In between, the strongest absorption falls back to 0.00 per μm, at 3.16 eV.", "Up to 9 eV, the mean ε₂, smoothed by 0.1 eV, has peaks of 0.85 at 2.7 eV and 6.5 at 5.2 eV.", "Light of 589 nm lies above the direct gap, so the index there is the real part of a complex one, which we haven't tested and which can change fast with the wavelength. The mean index rises by 0.1046 from 656 to 486 nm, for an Abbe number of 14.3, which doesn't count, since the crystal absorbs at or near those wavelengths.", "Sunlight (AM1.5G) offers 13.2 mA/cm² above the band gap of 2.06 eV, of which a film 500 nm thick on a mirror, with no reflection at its front, absorbs 10.6. With only the radiative loss of a perfect absorber with that gap, a film's efficiency would be 17.1%."]}, "run_times": {"this_property": ["HSE06 single point (20 atoms, 32 k-points, spin-polarised): 56 s on 16 vCPUs (AMD EPYC).", "PBEsol+U single point, 2 runs (20 atoms, 12 k-points, spin-polarised): 13 to 17 s each on 4 vCPUs (AMD EPYC).", "PBEsol+U search for the lowest filling of the orbitals (20 atoms, 12 k-points, spin-polarised, light settings): 98 s on 4 vCPUs (AMD EPYC).", "HSE06 single point (20 atoms, 32 k-points, spin-polarised): 9.8 min on 16 vCPUs (AMD EPYC).", "r²SCAN+U single point with independent-particle optics, 2 runs (20 atoms, 196 k-points, spin-polarised): 2.2 min (1 k-point for the optics, 48 empty bands) and 44 min (72 empty bands, k·p interpolation between the k-points) on 16 vCPUs (AMD EPYC).", "Together these used 15 vCPU-hours."]}}